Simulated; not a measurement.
{"step": "Ti(CH3)Cl3* → Ti(CH3)Cl2* + Cl*", "face": "TiN(100)", "about": "Part of a network of reactions for the thermal atomic layer deposition of TiN on itself. The slab was cut from the crystal at rev-vdW-DF2's lattice (a = 4.230 Å), and is 6.4 Å thick, with its lowest 50% of atoms held and N and Ti outermost. In rev-vdW-DF2 it had the lowest surface energy of 6 endings with the film's own formula, of 6 low-index faces that aren't polar, each in its smallest cell. In rev-vdW-DF2's tests of this slab with Cl, CO and an adatom, a finer k-mesh than the energies' moved an energy of adsorption by up to 0.03 eV (1.4%), a wider cell (where the site was the same) by 0.010 eV (0.5%), and more held layers by 0.12 eV (6.2%), where the percentages are of those energies' mean size. Its low work function can bring the program's warning of density in the vacuum, but 7.5 Å more vacuum moved the energies of NH₃, NH₂ and Br by under 0.001 eV (0.1% of their binding). Vibrations are taken on a rigid slab, so by the reduced mass the stretch of a bond to one of its N, other than H's, can be a quarter or more too low.", "method": "Plane-wave PAW DFT in our DFT code. rev-vdW-DF2 made the structures and vibrations, from starts that learned potentials proposed, and r²SCAN+rVV10, optB88-vdW and RPBE are single points on those structures. optB88-vdW is close kin to rev-vdW-DF2, so their agreement shows little, and RPBE has no dispersion, so it binds large fragments too weakly. A star marks what is adsorbed. Each fragment is alone in its cell on a clean face, where a film that grows is crowded and rough. Energies are electronic, with no zero-point energy unless they say so. The slab is Ti48N48, with its lowest 48 atoms held, in a cell of 1.07 nm² by 22.5 Å, with a dipole correction. Its k-mesh is 2×2 shifted for structures and 3×3 for energies, which are extrapolated from a Gaussian smearing of 0.2 eV. Each energy had a search for lower electronic states. rev-vdW-DF2's also tested for a magnet, and the other methods have spin only where it found one. Wavenumbers are with the slab held still, so by the reduced mass the stretch of a bond to one of its atoms is too low, by up to about half where that atom is much the lighter. Reactants and products are each at their lowest found, and apart, from runs that aren't among those timed here. For a metal complex that any cycle doses, a whole silane, H2, O2, O3 and N2O, that is only among the forms in which it lands from the gas. Free molecules and solids were relaxed in rev-vdW-DF2 too, in cells and meshes of their own, and each method has one cutoff for them and the slab. Atoms count as bonded within 1.22 times the sum of their covalent radii plus 0.1 Å, and hollows of different stacking aren't told apart.", "search": "The learned potential PET-MAD began 18 scans and 40 guesses with the bonds half made, and refined the lowest, which it also tried at 24 other places. Another learned potential climbed from 32 copies of the lowest tops. DFT tried 1 of the lowest paths, and a lower one may exist. Moves between sites and conformers are taken to be faster than the step. One calculator jumped between all these structures, which is the likely cause of any warning on its trajectory's energy.", "known_errors": ["Against 15 barriers of small molecules on Ru, Rh, Ir and NiAl, derived from measurements (three are those of functionals that match molecular beams, one of them RPBE), the mean absolute error was 0.41 eV (46% of the mean size) in rev-vdW-DF2, 0.50 (55%) in r²SCAN+rVV10, 0.35 (39%) in optB88-vdW and 0.16 (18%) in RPBE. On average rev-vdW-DF2 put the 7 from the gas 0.56 eV (77%) too low, the 5 splittings on the surface 0.29 eV (31%) too low and the 3 recombinations 0.28 eV (22%) too high. In rev-vdW-DF2, 29 differences between them of over 0.2 eV (0.87 on average) were 58% off, and 86% had the right sign. So rev-vdW-DF2 missed our pass mark (0.2 eV and 25%, with differences under 50% off and 85% right in sign). RPBE met it. Trends between faces are barely tested. No measured case had a halogen, a precursor or a large ligand, or was on Mo or a silicide.", "In all 26 whole reactions that were checked against tabulated enthalpies (of metal halides, carbonyls and RuO₄), all four methods put the way from the gaseous precursor to the film too far uphill, by a mean 1.6 to 1.9 eV a molecule (47% to 57% of the mean size). Their spread doesn't show this error, and how it's shared among the steps is unknown.", "A random 162 steps were searched again on PET-MAD alone, about three times as hard and from another seed. In rev-vdW-DF2 its top was over 0.1 eV lower (about 14% of a typical barrier) in 24, and that much higher in 11. Only 10 of the lower ones were converged saddles that lead to the products, and those were at most 0.5 eV lower.", "As a test of the program alone, VASP made r²SCAN+rVV10 single points on the same structures for 1099 steps of smaller fragments without spin. Its barriers differed from our DFT code's by a mean 0.004 eV (0.6% of their mean size), and by at most 0.03."], "outcome": "The top is a saddle that was converged on DFT's forces, with a negative curvature along its mode. DFT relaxations from its two sides gave the structures before and after it. Those could stop at 0.05 eV/Å, so either may be a shelf and no true minimum.", "top_above_the_reactants_eV": {"rev-vdW-DF2": 1.08, "r²SCAN+rVV10": 1.14, "optB88-vdW": 1.06, "RPBE": 0.98, "range": "0.16 eV, 15% of their mean size (0.08 eV without RPBE)"}, "top_above_the_free_molecule_eV": {"rev-vdW-DF2": -2.37, "r²SCAN+rVV10": -2.78, "optB88-vdW": -2.53, "RPBE": -0.64, "range": "2.14 eV, 103% of their mean size (0.41 eV without RPBE)", "signs": "agree"}, "reaction_energy_eV": {"rev-vdW-DF2": 0.88, "r²SCAN+rVV10": 0.93, "optB88-vdW": 0.86, "RPBE": 0.6, "range": "0.33 eV, 40% of their mean size (0.07 eV without RPBE)", "signs": "agree"}, "rates": {"about": "By transition-state theory, at kT/h over the highest in free energy of the top and the two sides, with no tunnelling, diffusion or count of equivalent paths. Where two fragments meet, a constant is per site, and is to be multiplied by both coverages. The adsorbate's atoms vibrate harmonically on a rigid slab, with imaginary modes and those under 50 cm⁻¹ raised to that, which understates the entropy of what is loosely bound.", "°C": [200, 300, 400], "forward": {"rev-vdW-DF2_zero_point_change_to_the_top_eV": -0.02, "rev-vdW-DF2_prefactor_over_the_top_at_300_°C_per_s": "2.3e+13", "log10_rate_constant_per_s": {"rev-vdW-DF2": [2.1, 4.1, 5.5], "r²SCAN+rVV10": [1.3, 3.5, 5.0], "optB88-vdW": [2.2, 4.2, 5.6], "RPBE": [3.0, 4.9, 6.2], "range": [1.7, 1.4, 1.2], "range_without_RPBE": [0.9, 0.7, 0.6]}}, "backward": {"rev-vdW-DF2_zero_point_change_to_the_top_eV": 0.0, "rev-vdW-DF2_prefactor_over_the_top_at_300_°C_per_s": "1.1e+12", "log10_rate_constant_per_s": {"rev-vdW-DF2": [10.0, 10.3, 10.6], "r²SCAN+rVV10": [9.7, 10.1, 10.4], "optB88-vdW": [9.9, 10.3, 10.5], "RPBE": [7.9, 8.6, 9.1], "range": [2.1, 1.7, 1.5], "range_without_RPBE": [0.3, 0.2, 0.2]}}, "from_the_gas": {"about": "Of an ideal gas that is trapped at every collision, and then either leaves or takes this step, on 15 sites a nm².", "collisions_per_site_and_s_at_10_Pa": [6200.0, 5600.0, 5200.0], "log10_chance_per_collision": {"rev-vdW-DF2": [0.0, 0.0, 0.0], "r²SCAN+rVV10": [0.0, 0.0, 0.0], "optB88-vdW": [0.0, 0.0, 0.0], "RPBE": [-0.1, -0.6, -1.2], "range": [0.1, 0.6, 1.2], "range_without_RPBE": [0.0, 0.0, 0.0]}}}, "in_rev-vdW-DF2": {"apart": {"Ti(CH3)Cl3*": "Ti to 1 N and 4 Ti; C to 1 Ti; Cl to 1 Ti (×3)", "Ti(CH3)Cl2*": "Ti to 1 N and 4 Ti; C to 1 Ti; Cl to 1 Ti (×2)", "Cl*": "Cl to 1 Ti"}, "along_the_path": {"before": {"eV_against_the_top_on_the_structures_mesh": -1.01, "parting_Ti1–Cl7_Å": 2.43, "bonded": "Ti to 1 N and 4 Ti; C to 1 Ti; Cl to 1 Ti (×3)"}, "top": {"eV_against_the_top_on_the_structures_mesh": 0.0, "parting_Ti1–Cl7_Å": 3.79, "bonded": "Ti to 1 N and 4 Ti; C to 1 Ti; Cl to 1 Ti (×2); Cl to 2 Ti"}, "after": {"eV_against_the_top_on_the_structures_mesh": -0.21, "parting_Ti1–Cl7_Å": 5.01, "bonded": "Ti to 1 N and 4 Ti; C to 1 Ti; Cl to 1 Ti (×3)"}}, "at_the_top": {"bonds_to_the_slab_Å": {"Ti1–N(s)": [1.94], "Ti1–Ti(s)": [2.87, 2.96, 3.04, 3.15], "C2–Ti(s)": [2.44], "Cl6–Ti(s)": [2.65], "Cl7–Ti(s)": [2.58, 2.91], "Cl8–Ti(s)": [2.57]}, "own_bonds_Å": {"Ti1–C2": 2.13, "C2–H3": 1.1, "C2–H4": 1.11, "C2–H5": 1.1, "Ti1–Cl6": 2.33, "Ti1–Cl8": 2.32}, "bader_charge_e": -0.87, "bader_charges_e": {"Ti1": 1.64, "C2": -0.55, "H3": 0.02, "H4": 0.01, "H5": 0.03, "Cl6": -0.67, "Cl7": -0.7, "Cl8": -0.65}, "work_function_eV": {"clean": 3.17, "with_it": 4.17}, "d_band_centre_of_the_bonded_atoms_when_clean_eV": 0.79, "largest_move_of_a_slab_atom_Å": 0.18, "wavenumbers_cm-1": "58i 52 76 91 109 115 134 151 165 201 214 253 282 351 383 454 563 578 1182 1350 1387 2855 2937 2992", "structure_Å": "Ti1 0.00 0.00 2.01; C2 -2.06 -0.31 2.43; H3 -1.94 -1.18 3.10; H4 -3.02 -0.50 1.90; H5 -2.24 0.59 3.03; Cl6 0.07 2.25 2.59; Cl7 3.76 -0.43 2.28; Cl8 0.69 -2.16 2.53; Ti(s) -0.27 2.24 -0.04; Ti(s) 2.31 0.50 -0.07; Ti(s) -2.01 -0.33 -0.01; Ti(s) 0.56 -2.06 -0.04; N(s) 0.14 0.08 0.07; Ti(s) 4.67 -1.14 -0.02"}}, "run_times": ["a search for a fragment's poses with the learned potential PET-MAD (104 atoms): 824 s on 16 vCPUs (Intel Xeon).", "a search for a step's saddles with the learned potential PET-MAD (104 atoms): 678 s on 16 vCPUs (Intel Xeon).", "rev-vdW-DF2 search for a saddle and its ends in our DFT code, with the learned potential PET-MAD choosing the steps (104 atoms): 546 s on 16 vCPUs (Intel Xeon).", "rev-vdW-DF2 relaxation of a slab in our DFT code (96 atoms): 72 s on 16 vCPUs (Intel Xeon).", "rev-vdW-DF2 single point on a slab in our DFT code, with a search for lower electronic states, 3 runs (96 to 104 atoms): 50 to 317 s each on 16 vCPUs (AMD EPYC, Intel Xeon).", "r²SCAN+rVV10 single point on a slab in our DFT code, with a search for lower electronic states, 2 runs (96 to 104 atoms): 131 to 293 s each on 16 vCPUs (AMD EPYC).", "optB88-vdW single point on a slab in our DFT code, with a search for lower electronic states, 2 runs (96 to 104 atoms): 58 to 105 s each on 16 vCPUs (AMD EPYC, Intel Xeon).", "RPBE single point on a slab in our DFT code, with a search for lower electronic states, 2 runs (96 to 104 atoms): 37 to 47 s each on 16 vCPUs (AMD EPYC, Intel Xeon).", "searches for saddles and their ends with a learned potential, and not DFT (104 atoms): 14 s on one shared H100.", "rev-vdW-DF2 force constants of an adsorbate by finite differences in our DFT code, 2 runs (104 atoms): 583 to 726 s each on 16 vCPUs (Intel Xeon)."]}